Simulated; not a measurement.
{"formula": "SrCoRhO6", "space_group": "P1", "property": "infrared spectrum", "method": {"name": "r²SCAN+U (U = 2.3 eV on Co), from the harmonic vibrations at Γ and the Born charges, with those charges from Berry phases, and with the electronic permittivity in HSE06", "program": "dft", "known_error": "In our tests of r²SCAN on 200 measured infrared and Raman lines of 41 crystals, half of the frequencies were within 1.6% and nine in ten within 7%, soft ones worst, but no intensity was compared with a measurement; none of those tests was on a magnet."}, "notes": ["In our tests HSE06's electronic permittivity was 5% below the measured one in MnO, and 7 to 25% below PBEsol+U's in four oxides.", "By symmetry, the optical modes are 24A, seen in both Raman and infrared spectra.", "Only a few kinds of bond are examined in naming a mode's motion, so it may also stretch others.", "The lines are at their harmonic, transverse frequencies. Stability away from Γ wasn't calculated. Intensities are areas, averaged over directions and for a mole of the formula as it's written. A relative one has the largest as 100. Only the main shares of the kinetic energy are given.", "The remaining notes are on the crystal's structure and ground state.", "The crystal's structure is within 0.1 Å of space group P312.", "r²SCAN+U can choose the wrong magnetic order, or give one to a crystal that really has none.", "With a U, an order of the d orbitals can distort a crystal far more than it really does."], "caution": "The crystal's structure or ground state is in some doubt; see the notes after the results.", "structure": {"cell": {"a": 4.968, "b": 5, "c": 5.41, "alpha": 89.95, "beta": 89.7, "gamma": 60.62}, "sites": [["Sr", "1a", 0, 0, 0], ["Co", "1a", 0.3296, 0.3277, 0.5007], ["Rh", "1a", 0.6657, 0.668, 0.5013], ["O", "1a", 0.0058, 0.6203, 0.3051], ["O", "1a", 0.0125, 0.3715, 0.6956], ["O", "1a", 0.3682, 0.0161, 0.3084], ["O", "1a", 0.3686, 0.6195, 0.6917], ["O", "1a", 0.6184, 0.0045, 0.6989], ["O", "1a", 0.6242, 0.3675, 0.3116]], "relaxed_in": "r²SCAN+U (U = 2.3 eV on Co)", "starting_structure": "a calculated one from the Alexandria database"}, "values": {"infrared_active_lines": 24, "strongest_line_cm-1": 482, "its_intensity_km_per_mol": 3714, "total_intensity_km_per_mol": 9192, "highest_polar_longitudinal_frequency_cm-1": 685, "lines": [{"frequency_cm-1": 121, "symmetry": "A", "relative_intensity": 2, "raman_active": true, "kinetic_energy": "Sr 72%"}, {"frequency_cm-1": 124, "symmetry": "A", "relative_intensity": 2, "raman_active": true, "kinetic_energy": "Sr 73%"}, {"frequency_cm-1": 132, "symmetry": "A", "relative_intensity": 5, "raman_active": true, "kinetic_energy": "Sr 54%, O 37%"}, {"frequency_cm-1": 208, "symmetry": "A", "relative_intensity": 5, "raman_active": true, "kinetic_energy": "Rh 51%, O 21%"}, {"frequency_cm-1": 228, "symmetry": "A", "relative_intensity": 1, "raman_active": true, "kinetic_energy": "O 94%"}, {"frequency_cm-1": 238, "symmetry": "A", "relative_intensity": 0, "raman_active": true, "kinetic_energy": "O 96%"}, {"frequency_cm-1": 273, "symmetry": "A", "relative_intensity": 4, "raman_active": true, "kinetic_energy": "O 61%, Co 28%"}, {"frequency_cm-1": 296, "symmetry": "A", "relative_intensity": 11, "raman_active": true, "kinetic_energy": "O 71%, Rh 25%"}, {"frequency_cm-1": 306, "symmetry": "A", "relative_intensity": 0, "raman_active": true, "kinetic_energy": "O 96%"}, {"frequency_cm-1": 328, "symmetry": "A", "relative_intensity": 2, "raman_active": true, "kinetic_energy": "O 86%"}, {"frequency_cm-1": 356, "symmetry": "A", "relative_intensity": 1, "raman_active": true, "kinetic_energy": "Co 51%, Rh 28%, O 21%"}, {"frequency_cm-1": 368, "symmetry": "A", "relative_intensity": 0, "raman_active": true, "kinetic_energy": "Co 43%, O 35%, Rh 22%"}, {"frequency_cm-1": 482, "symmetry": "A", "relative_intensity": 100, "raman_active": true, "kinetic_energy": "O 72%, Co 25%", "motion": "stretches Co–O"}, {"frequency_cm-1": 491, "symmetry": "A", "relative_intensity": 3, "raman_active": true, "kinetic_energy": "O 97%", "motion": "stretches Co–O"}, {"frequency_cm-1": 500, "symmetry": "A", "relative_intensity": 26, "raman_active": true, "kinetic_energy": "O 93%", "motion": "stretches Co–O"}, {"frequency_cm-1": 523, "symmetry": "A", "relative_intensity": 0, "raman_active": true, "kinetic_energy": "O 92%", "motion": "stretches Co–O and Rh–O"}, {"frequency_cm-1": 527, "symmetry": "A", "relative_intensity": 20, "raman_active": true, "kinetic_energy": "O 92%", "motion": "stretches Co–O"}, {"frequency_cm-1": 543, "symmetry": "A", "relative_intensity": 17, "raman_active": true, "kinetic_energy": "O 85%", "motion": "stretches Rh–O and Co–O"}, {"frequency_cm-1": 566, "symmetry": "A", "relative_intensity": 0, "raman_active": true, "kinetic_energy": "O 96%", "motion": "stretches Rh–O"}, {"frequency_cm-1": 606, "symmetry": "A", "relative_intensity": 20, "raman_active": true, "kinetic_energy": "O 97%", "motion": "stretches Co–O and Rh–O"}, {"frequency_cm-1": 618, "symmetry": "A", "relative_intensity": 20, "raman_active": true, "kinetic_energy": "O 76%", "motion": "stretches Rh–O"}, {"frequency_cm-1": 625, "symmetry": "A", "relative_intensity": 5, "raman_active": true, "kinetic_energy": "O 85%", "motion": "stretches Co–O and Rh–O"}, {"frequency_cm-1": 646, "symmetry": "A", "relative_intensity": 2, "raman_active": true, "kinetic_energy": "O 91%", "motion": "stretches Rh–O and Co–O"}, {"frequency_cm-1": 684, "symmetry": "A", "relative_intensity": 0, "raman_active": true, "kinetic_energy": "O 100%", "motion": "stretches Rh–O"}]}, "ground_state": {"method": "r²SCAN+U", "program": "dft", "energy_above_hull_meV_per_atom": 84, "magnetic_order": "antiferromagnetic"}, "notes_on_the_results": {"notes": ["The Born charges, as means over directions and each element's atoms, are 2.89 for Sr, 4.13 for Co, 4.98 for Rh and −2.00 for O. A line's dipole needn't follow from the mean Born charges, since their principal values run from 2.01 to 4.17 for Sr, from 0.64 to 6.24 for Co, from 2.57 to 7.85 for Rh and from −4.93 to −0.60 for O.", "The remaining notes are on the crystal's structure and ground state.", "The crystal's relaxation began in space group P312 with 9 atoms in the primitive cell, and didn't keep that symmetry.", "The crystal has moments on Rh, which has no U, and in our tests on such compounds the gap in r²SCAN+U was typically a third of HSE06's.", "The ground state leaves out spin–orbit coupling, which is strong on Rh, and can change or remove the moments, and with them the order and any gap."]}, "run_times": {"this_property": ["r²SCAN+U finite-difference Γ-point phonons with their ground state (18 atoms, 200 k-points, spin-polarised): 2.0 h on 16 vCPUs (Intel Xeon).", "r²SCAN+U single point with Berry-phase polarisation, 55 runs (18 atoms, 200 k-points, spin-polarised): 25 s to 4.3 min each on 16 vCPUs, summing to 79 min.", "HSE06 single point (18 atoms, 45 k-points, spin-polarised): 8.1 min on 16 vCPUs (Intel Xeon).", "HSE06 DFPT permittivity and Born charges with their ground state (18 atoms, 45 k-points, further k-points of its own for the field's response, spin-polarised): 17 min on 32 vCPUs (Intel Xeon).", "Together these used 65 vCPU-hours."]}}